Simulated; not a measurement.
{"formula": "Y4RuPt3", "space_group": "P4/mmm", "property": "orbital make-up of the electronic states", "method": {"name": "r²SCAN, with Löwdin's projections of the states", "program": "our DFT code", "known_error": "In our tests on 61 crystals, our DFT code and VASP agreed within 0.05 eV on a centre and 1 point on a share nine times in ten, but another choice of orbitals often changes a share by 10 to 60% of itself, and typically moves a centre by 0.1 eV, or by 0.3 for an early metal's d and 0.7 for a metal's p."}, "notes": ["Our DFT code projects the states on free atoms' orbitals, made orthogonal by Löwdin's method, and our own script averages over energy, so counts and shares are approximate.", "A shell's centre is the mean energy of the middle 80% of its filled states, over all its element's atoms, and its marks are the means around their 10% and 90% points. Its count includes its share of the bonds, so a formally empty shell has one too.", "Energies are from the Fermi level, and states are counted down to −12 eV, or −17 for Y 4d. A shell may have gaps between its marks, so its centre is a mean and needn't be a level. Weight in a distant band can pull a mark far out, and the centre too.", "Densities of states are of both spins, and are converged to about 5%, except beside narrow peaks and in dips. Those at the Fermi level are averaged over about 0.1 eV, so beside a steep edge they take in its tail.", "The rest of the states lies in shells that aren't named, such as most elements' outer s, or in no orbital, as between the atoms. Most metals' empty p shells aren't projected on, so their neighbours' counts and shares take in part of that weight.", "The d shell of Y is wide enough to take in part of the neighbours' states, so its weight in the filled states and at the Fermi level can be too high.", "These states are calculated without spin–orbit coupling, which would split Pt 5d."], "values": {"filled_shells": {"Y 4d": {"electrons_per_atom": 2.0, "centre_eV": -2.79, "lower_mark_eV": -4.8, "upper_mark_eV": -0.6}, "Ru 4d": {"electrons_per_atom": 7.5, "centre_eV": -1.73, "lower_mark_eV": -2.9, "upper_mark_eV": -1.0}, "Pt 5d": {"electrons_per_atom": 9.0, "centre_eV": -3.49, "lower_mark_eV": -4.4, "upper_mark_eV": -2.2}}, "states_at_the_fermi_level_per_eV_per_atom": 0.41, "mean_states_per_eV_per_atom_in_ranges_from_the_fermi_level": {"−1.5 to 0 eV": 0.62, "−0.3 to 0 eV": 0.37, "0 to 0.3 eV": 0.48, "0 to 1.5 eV": 0.64}, "shares_at_the_fermi_level_percent": {"Y 4d": 48, "Pt 5d": 16, "Ru 4d": 8, "the rest": 28}, "states_at_the_fermi_level_per_eV_per_atom_of_its_element": {"Y 4d": 0.39, "Ru 4d": 0.25, "Pt 5d": 0.18}}, "structure": {"cell": {"a": 3.45, "c": 13.898}, "sites": [["Y", "2g", 0, 0, 0.1197], ["Y", "2g", 0, 0, 0.373], ["Ru", "1c", 0.5, 0.5, 0], ["Pt", "1d", 0.5, 0.5, 0.5], ["Pt", "2h", 0.5, 0.5, 0.2478]], "relaxed_in": "r²SCAN", "starting_structure": "a calculated one from the Alexandria database"}, "ground_state": {"method": "r²SCAN", "program": "our DFT code", "energy_above_hull_meV_per_atom": 40, "magnetic_order": "none"}, "notes_on_the_results": {"notes": ["Within 1.5 eV of the Fermi level the density of states, per eV and atom and averaged over about 0.1 eV, is highest (1.15) at the lower end of that range. Within 1.5 eV of the Fermi level it is lowest (0.36) at −0.20 eV."]}, "run_times": {"this_property": ["Our DFT code, r²SCAN single point with density of states (8 atoms, 300 k-points, 1,805-point k-mesh for the density of states): 12 s on 16 vCPUs (AMD EPYC)."]}}